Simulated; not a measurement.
{"formula": "Yb(NO3)3", "space_group": "P2_1/c", "property": "band gap and magnetic moments under pressure", "method": {"name": "r²SCAN+rVV10, from cells of slightly less and more volume with the shape and atoms relaxed, at 0 K", "program": "dft", "known_error": "In our tests of r²SCAN on nine mostly stiff crystals without moments, the gap's dE/d ln V was on average 1.0 eV from the measured one and its dE/dP 7 meV per GPa, though a soft crystal's error per GPa can be many times that, and those tests say nothing of a magnet's slopes."}, "notes": ["Its molecules, chains or layers are only weakly bound to one another, so the modulus, and any slope per GPa, is rough.", "The slopes leave out spin–orbit coupling, which can change them.", "The remaining notes are on the crystal's structure and ground state.", "r²SCAN binds trivalent Yb too weakly, by about 0.6 eV for each Yb atom beyond its usual error, and divalent YbCl₂ by 0.4, in our tests against measurement. It also puts Yb's filled 4f levels too high, which narrows the gap of a compound of divalent Yb or closes it.", "Beside the open 4f shell of trivalent Ce, Eu or Yb, the gap in r²SCAN+rVV10 usually opens at the 4f levels, and was 4 to 8 times too narrow in our tests on five oxides.", "r²SCAN+rVV10 can choose the wrong magnetic order, or give one to a crystal that really has none."], "caution": "Some of these results are doubtful; see the notes after them.", "values": {"gap_slope_with_pressure_meV_per_GPa": 31.9, "gap_slope_with_log_volume_eV": -0.81, "least_direct_gap_slope_with_log_volume_eV": -0.82, "log_moment_slope_with_log_volume": -0.03, "hydrostatic_bulk_modulus_GPa": 25.4}, "structure": {"cell": {"a": 10.839, "b": 6.037, "c": 9.484, "beta": 93.08}, "sites": [["Yb", "4e", 0.2375, 0.1818, 0.211], ["N", "4e", 0.0089, 0.1137, 0.671], ["N", "4e", 0.2882, 0.731, 0.1955], ["N", "4e", 0.3826, 0.2143, 0.9692], ["O", "4e", 0.048, 0.2467, 0.5821], ["O", "4e", 0.0815, 0.0672, 0.7755], ["O", "4e", 0.0956, 0.5338, 0.8436], ["O", "4e", 0.2194, 0.6765, 0.6021], ["O", "4e", 0.2636, 0.2332, 0.9565], ["O", "4e", 0.3151, 0.5316, 0.187], ["O", "4e", 0.3311, 0.6543, 0.7962], ["O", "4e", 0.4269, 0.1526, 0.0857], ["O", "4e", 0.4419, 0.2408, 0.3669]], "relaxed_in": "r²SCAN+rVV10", "starting_structure": "a calculated one from the Materials Project"}, "ground_state": {"method": "r²SCAN+rVV10", "program": "dft", "energy_above_hull_meV_per_atom": 0, "band_gap_eV": 0.69, "band_gap_with_spin_orbit_eV": 0.64, "magnetic_order": "antiferromagnetic", "kind_of_order_is_decided_in_this_method": false}, "notes_on_the_results": {"notes": ["With 2% less and more volume (steps of 0.02 in ln V), and the shape and atoms relaxed, in the same magnetic order, the pressure changes by +0.54 and −0.47 GPa, which is a bulk modulus of 25.4 GPa. Each 1% of volume changes a by 0.36%, b by 0.17% and c by 0.45%, and the angles too.", "The r²SCAN+rVV10 gap changes by +17 meV when squeezed and by −15 meV when stretched, so dE/d ln V is −0.81 eV and dE/dP is 31.9 meV per GPa.", "The least direct gap changes by +17 meV when squeezed and by −15 meV when stretched, so its dE/d ln V is −0.82 eV and its dE/dP is 32.3 meV per GPa.", "The integral of the spin density's size, which is 0.08 μB per atom, changes by +0.09% when squeezed and by −0.05% when stretched, so d ln m/d ln V is −0.03.", "Its elastic constants didn't settle whether the structure is mechanically stable, and these results are for it with its symmetry kept.", "A slope of under 1 eV in the volume is within the method's error, so even its sign is unsure.", "The remaining notes are on the crystal's structure and ground state.", "The magnetic order is undecided, since the lowest states are too close to rank with confidence.", "The gap depends on the order: in r²SCAN+rVV10 and on the same k-points, another state, with a net moment of 0.5 μB per formula unit, has a gap that is 0.05 eV narrower."]}, "run_times": {"this_property": ["r²SCAN+rVV10 relaxation in a fixed cell, 7 runs (52 atoms, 72 k-points, spin-polarised): from 5.8 min (1 step) to 82 min (13 steps) on 16 vCPUs, summing to 3.2 h.", "r²SCAN+rVV10 single point with band energies, 3 runs (52 atoms, 72 k-points, bands at 29 k-points, spin-polarised): 83 s to 1.7 min each on 16 vCPUs (AMD EPYC), summing to 4.5 min.", "Together these used 53 vCPU-hours."]}}